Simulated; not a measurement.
{"formula": "Sr4Zr4O11", "space_group": "P1", "property": "electric field gradients and quadrupole couplings", "method": {"name": "r²SCAN", "program": "dft", "known_error": "In our tests on 74 crystals, 83 quadrupole couplings of various elements lay typically 10% from the measured ones, and within 25% four times in five, though small ones can be far off."}, "notes": ["The gradients are for atoms at rest. Vzz is the tensor's principal value of largest size. A coupling is the size of eQVzz/h, for the isotope's tabulated quadrupole moment Q (Stone, IAEA, INDC(NDS)-0833, 2021). A site's number counts its element's sites in the structure's order."], "caution": "Some of these results are doubtful; see the notes after them.", "structure": {"cell": {"a": 5.814, "b": 5.828, "c": 8.22, "alpha": 89.85, "beta": 89.99, "gamma": 90.02}, "sites": [["Sr", "1a", 0, 0, 0], ["Sr", "1a", 0.0069, 0.0442, 0.499], ["Sr", "1a", 0.5013, 0.5521, 0.4999], ["Sr", "1a", 0.5124, 0.4985, 0.0065], ["Zr", "1a", 0.0032, 0.5232, 0.7533], ["Zr", "1a", 0.0079, 0.5227, 0.2521], ["Zr", "1a", 0.5043, 0.0225, 0.7543], ["Zr", "1a", 0.5052, 0.0242, 0.253], ["O", "1a", 0.0782, 0.5422, 0.0039], ["O", "1a", 0.2235, 0.8064, 0.2934], ["O", "1a", 0.2296, 0.7948, 0.7117], ["O", "1a", 0.2938, 0.31, 0.289], ["O", "1a", 0.4327, 0.0345, 0.0045], ["O", "1a", 0.5735, 0.014, 0.5061], ["O", "1a", 0.7272, 0.7453, 0.7972], ["O", "1a", 0.7224, 0.7385, 0.2227], ["O", "1a", 0.7749, 0.2488, 0.7937], ["O", "1a", 0.7926, 0.2374, 0.2154], ["O", "1a", 0.9391, 0.5, 0.5057]], "relaxed_in": "r²SCAN", "starting_structure": "a calculated one from the Open Quantum Materials Database"}, "values": {"sites": {"Sr1": {"Vzz_1e21_V_per_m2": -4.24, "asymmetry": 0.23, "isotope": "87Sr", "quadrupole_coupling_size_MHz": 31.3, "highest_NQR_line_MHz": 5.19}, "Sr2": {"Vzz_1e21_V_per_m2": -5.37, "asymmetry": 0.44, "isotope": "87Sr", "quadrupole_coupling_size_MHz": 39.6, "highest_NQR_line_MHz": 6.49}, "Sr3": {"Vzz_1e21_V_per_m2": -2.9, "asymmetry": 0.64, "isotope": "87Sr", "quadrupole_coupling_size_MHz": 21.4, "highest_NQR_line_MHz": 3.45}, "Sr4": {"Vzz_1e21_V_per_m2": -3.97, "asymmetry": 0.82, "isotope": "87Sr", "quadrupole_coupling_size_MHz": 29.3, "highest_NQR_line_MHz": 4.6}, "Zr1": {"Vzz_1e21_V_per_m2": 8.62, "asymmetry": 0.08, "isotope": "91Zr", "quadrupole_coupling_size_MHz": 36.7, "highest_NQR_line_MHz": 11.0}, "Zr2": {"Vzz_1e21_V_per_m2": -1.29, "asymmetry": 0.65, "isotope": "91Zr", "quadrupole_coupling_size_MHz": 5.48, "highest_NQR_line_MHz": 1.54}, "Zr3": {"Vzz_1e21_V_per_m2": 8.96, "asymmetry": 0.25, "isotope": "91Zr", "quadrupole_coupling_size_MHz": 38.1, "highest_NQR_line_MHz": 11.3}, "Zr4": {"Vzz_1e21_V_per_m2": 0.84, "asymmetry": 0.86, "isotope": "91Zr", "quadrupole_coupling_size_MHz": 3.58, "highest_NQR_line_MHz": 0.967}, "O1": {"Vzz_1e21_V_per_m2": 1.23, "asymmetry": 0.68, "Vzz_axis": "at 83° to its shortest bond (to Zr)", "isotope": "17O", "quadrupole_coupling_size_MHz": 0.76, "highest_NQR_line_MHz": 0.212}, "O2": {"Vzz_1e21_V_per_m2": 1.19, "asymmetry": 0.38, "Vzz_axis": "at 86° to its shortest bond (to Zr)", "isotope": "17O", "quadrupole_coupling_size_MHz": 0.735, "highest_NQR_line_MHz": 0.215}, "O3": {"Vzz_1e21_V_per_m2": 2.26, "asymmetry": 0.47, "Vzz_axis": "at 83° to its shortest bond (to Zr)", "isotope": "17O", "quadrupole_coupling_size_MHz": 1.4, "highest_NQR_line_MHz": 0.404}, "O4": {"Vzz_1e21_V_per_m2": 1.3, "asymmetry": 0.54, "Vzz_axis": "at 83° to its shortest bond (to Zr)", "isotope": "17O", "quadrupole_coupling_size_MHz": 0.805, "highest_NQR_line_MHz": 0.23}, "O5": {"Vzz_1e21_V_per_m2": 1.26, "asymmetry": 0.81, "Vzz_axis": "at 82° to its shortest bond (to Zr)", "isotope": "17O", "quadrupole_coupling_size_MHz": 0.779, "highest_NQR_line_MHz": 0.213}, "O6": {"Vzz_1e21_V_per_m2": 1.59, "asymmetry": 0.52, "Vzz_axis": "at 85° to its shortest bond (to Zr)", "isotope": "17O", "quadrupole_coupling_size_MHz": 0.985, "highest_NQR_line_MHz": 0.282}, "O7": {"Vzz_1e21_V_per_m2": -0.59, "asymmetry": 0.9, "Vzz_axis": "at 86° to its shortest bond (to Zr)", "isotope": "17O", "quadrupole_coupling_size_MHz": 0.364, "highest_NQR_line_MHz": 0.098}, "O8": {"Vzz_1e21_V_per_m2": 1.16, "asymmetry": 0.87, "Vzz_axis": "at 87° to its shortest bond (to Zr)", "isotope": "17O", "quadrupole_coupling_size_MHz": 0.717, "highest_NQR_line_MHz": 0.194}, "O9": {"Vzz_1e21_V_per_m2": 2.06, "asymmetry": 0.67, "Vzz_axis": "at 80° to its shortest bond (to Zr)", "isotope": "17O", "quadrupole_coupling_size_MHz": 1.27, "highest_NQR_line_MHz": 0.356}, "O10": {"Vzz_1e21_V_per_m2": 1.19, "asymmetry": 0.49, "Vzz_axis": "at 84° to its shortest bond (to Zr)", "isotope": "17O", "quadrupole_coupling_size_MHz": 0.735, "highest_NQR_line_MHz": 0.211}, "O11": {"Vzz_1e21_V_per_m2": 1.67, "asymmetry": 0.53, "Vzz_axis": "at 86° to its shortest bond (to Zr)", "isotope": "17O", "quadrupole_coupling_size_MHz": 1.03, "highest_NQR_line_MHz": 0.295}}}, "ground_state": {"method": "r²SCAN", "program": "dft", "energy_above_hull_meV_per_atom": 58, "magnetic_order": "none"}, "notes_on_the_results": {"notes": ["By Löwdin's projections, O11's p orbital along the axis of Vzz holds 1.66 electrons, and the two across it 1.67 each on average; O3's p orbital along the axis of Vzz holds 1.64 electrons, and the two across it 1.67 each on average; O9's p orbital along the axis of Vzz holds 1.64 electrons, and the two across it 1.67 each on average. These counts move charge from anions to cations, so they compare only between sites with like neighbours, and to about 0.03 electron. In our tests an imbalance of under 0.2 electron followed the gradient poorly.", "Where the asymmetry is near 1, Vzz's sign and axis say little.", "The remaining notes are on the crystal's structure and ground state.", "At its size, the gap in r²SCAN is typically 20 to 40% too narrow, by our tests, and can be under half the real one."]}, "run_times": {"this_property": ["r²SCAN single point with electric field gradients (19 atoms, 150 k-points): 17 s on 16 vCPUs (AMD EPYC).", "r²SCAN single point (19 atoms, 150 k-points): 25 s on 16 vCPUs (AMD EPYC).", "Together these used 11 vCPU-minutes."]}}